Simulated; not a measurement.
{"formula": "EuRuTeO6", "space_group": "P-31c", "property": "relaxed structure and formation energy", "method": {"name": "r²SCAN", "program": "dft", "known_error": "On oxides and halides in our tests, it missed measured formation enthalpies by 0.07 eV per atom and volumes by 1% on average. Its competing phases and elements may have used any of our builds. Put on one zero, their energies agreed within 0.13 meV per atom in nine of ten, but about one magnetic run in fifty ended in another state."}, "notes": ["A learned potential took the relaxation's first steps, and DFT finished it. No distortion of lower symmetry was looked for, except any that an order of spins or orbitals brings, so the crystal may be unstable against one.", "The values with spin–orbit coupling rest on a further run, with no atom moved and the spins started along c. All the others leave it out.", "The hull is built from a list of measured and predicted phases of these elements, in the same method. Most of those were relaxed by a learned potential and then loosely by DFT, which in a few left the potential's cell as it was.", "In our tests the cohesive energies of 22 transition metals missed by 0.4 eV per atom on average, and a compound carries its elements' errors in proportion.", "Our list of phases has no other structure of this formula, so none was compared.", "r²SCAN can make the volume of a compound of divalent Eu 5% too small. It also binds trivalent Eu too weakly, by about 0.6 eV for each Eu atom beyond its usual error, in our test against measurement.", "The magnetic orders were compared without spin–orbit coupling, which is strong on Ru, and can change which is lowest.", "r²SCAN can give a metal moments that are too large, or that the real one lacks, and can choose the wrong order."], "caution": "Some of these results are doubtful; see the notes after them.", "values": {"formation_energy_eV_per_atom": -1.751, "energy_above_hull_meV_per_atom": 15, "cohesive_energy_eV_per_atom": 4.84, "band_gap_eV": 0.0, "states_at_fermi_level_per_eV_per_atom": 0.52, "unenhanced_sommerfeld_coefficient_mJ_per_K2_per_mol_of_atoms": 1.23, "density_g_per_cm3": 6.52, "volume_Å3_per_atom": 13.48, "magnetic_order": "ferrimagnetic", "kind_of_order_is_decided_in_this_method": true, "net_moment_μB_per_formula_unit": 5.0, "formation_energy_with_spin_orbit_eV_per_atom": -1.748, "band_gap_with_spin_orbit_eV": 0.0, "states_at_fermi_level_with_spin_orbit_per_eV_per_atom": 0.53, "dimensions_of_bonding": 3, "is_polar": false, "nearest_neighbours_Å": {"Te–O": 1.95, "Ru–O": 2.01, "Eu–O": 2.43}, "neighbours": {"Eu": "6 O at 2.43 Å [EuO₆ octahedron]", "Ru": "6 O at 2.01 Å [RuO₆ octahedron, angles 79 to 94°]", "Te": "6 O at 1.95 Å [TeO₆ octahedron, angles 82 to 94°]", "O": "1 Te at 1.95 Å, 1 Ru at 2.01 Å (Te–O–Ru 99°) and 1 Eu at 2.43 Å"}, "shortest_distances_of_other_pairs_Å": {"Eu–Ru": 3.96}, "lowest_mixture_of_other_formulas": [{"formula": "Eu2TeO6", "space_group": "P2_12_12_1", "share_of_atoms": 0.438, "formation_energy_eV_per_atom": -2.384, "structure_is_by_analogy": true}, {"formula": "RuO2", "space_group": "P4_2/mnm", "share_of_atoms": 0.333, "formation_energy_eV_per_atom": -1.193, "structure_is_from": "the Materials Project"}, {"formula": "Eu2Te5O13", "space_group": "P-1", "share_of_atoms": 0.139, "formation_energy_eV_per_atom": -1.671, "structure_is_by_analogy": true}, {"formula": "Te4O9", "space_group": "R-3", "share_of_atoms": 0.09, "formation_energy_eV_per_atom": -1.032, "structure_is_from": "the Materials Project"}], "energy_above_that_mixture_meV_per_atom": 15}, "structure": {"cell": {"a": 5.242, "c": 10.199}, "sites": [["Eu", "2b", 0, 0, 0], ["Ru", "2c", "1/3", "2/3", 0.25], ["Te", "2d", "2/3", "1/3", 0.25], ["O", "12i", 0.0087, 0.3727, 0.6441]], "relaxed_in": "r²SCAN", "before_relaxation": {"source": "a calculated one from the Open Quantum Materials Database", "space_group": "P-31c", "cell": {"a": 5.225, "c": 10.072}, "sites": [["Eu", "2b", 0, 0, 0], ["Ru", "2c", "1/3", "2/3", 0.25], ["Te", "2d", "2/3", "1/3", 0.25], ["O", "12i", 0.0032, 0.371, 0.642]]}}, "notes_on_the_results": {"notes": ["The states at the Fermi level are averaged over about 0.1 eV. Its bands overlap so little that this average may be what gives it most of them, so they and the Sommerfeld coefficient are only rough.", "Through its 6 O, Eu shares corners with 6 Ru and 6 Te. Through its 6 O, Ru shares edges with 3 Te, and corners with 6 Eu. Through its 6 O, Te shares edges with 3 Ru, and corners with 6 Eu.", "The formation energy is relative to distorted bcc Eu (antiferromagnetic in r²SCAN), hcp Ru, trigonal Te and O₂ molecules.", "Its Eu has a moment of about 6 μB, which marks it as trivalent, or nearly so. The real trivalent ion has no moment in its ground state, since its orbital moment, which is left out here, cancels its spin. r²SCAN also puts its one empty majority-spin 4f level at or just above the Fermi level, which closes any real gap or makes it far too narrow.", "A distortion to a lower symmetry strains the crystal by up to 0.7% and shifts atoms by up to 0.02 Å, which is averaged out in the structure that is given. Before that averaging, Ru has 6 O (4 at 2.00 and 2 at 2.04 Å).", "Any gap is under 0.05 eV, as the valence and conduction bands touch or nearly do. r²SCAN puts europium's filled 4f states too high, which often closes a gap, and then makes its magnetic order unreliable. In that functional the crystal's electrons nearly fill whole bands, so the real one may well be a semiconductor."]}, "run_times": {"relaxation_and_ground_state": ["The learned potential PET-OMat, first guess at the structure, which DFT may not use (18 atoms): 11 s on 4 vCPUs (Intel Xeon).", "r²SCAN single point (18 atoms, 48 k-points, spin-polarised): 2.0 min on 4 vCPUs (Intel Xeon).", "r²SCAN single point, 3 runs (18 atoms, 150 k-points, spin-polarised, light settings): 30 s to 3.4 min each on 16 vCPUs, summing to 5.4 min.", "r²SCAN relaxation, 4 runs (spin-polarised): from 46 s (18 atoms, 360 k-points, 2 steps) to 2.7 min (36 atoms, 90 k-points, 9 steps) on 16 vCPUs (Intel Xeon), summing to 5.5 min.", "r²SCAN single point, 18 runs (spin-polarised): from 9 s (18 atoms, 150 k-points, light settings) to 65 s (36 atoms, 96 k-points, light settings) on 16 vCPUs (Intel Xeon), summing to 8.1 min.", "r²SCAN single point (18 atoms, 75 k-points, spin-polarised, light settings): 25 s on 4 vCPUs (Intel Xeon).", "r²SCAN single point with band energies, 2 runs (18 atoms, 360 k-points, spin-polarised): 60 s (bands at 21 k-points) and 2.8 min (bands at 268 k-points) on 16 vCPUs (Intel Xeon).", "r²SCAN single point with density of states (18 atoms, 75 k-points, 600-point k-mesh for the density of states, spin-polarised): 54 s on 16 vCPUs (Intel Xeon).", "r²SCAN+SOC single point with density of states (18 atoms, 75 k-points, 600-point k-mesh for the density of states): 1.9 min on 16 vCPUs (Intel Xeon).", "Together these used 7.0 vCPU-hours."]}}